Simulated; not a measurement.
{"formula": "HfIrAuZn", "space_group": "I-4m2", "property": "relaxed structure and formation energy", "method": {"name": "r²SCAN", "program": "our DFT code", "known_error": "On alloys and other crystals with few anions or none in our tests, it missed measured formation enthalpies by 0.05 eV per atom and volumes by 1.5% on average. Its competing phases and elements may have used any of our builds. Put on one zero, their energies agreed within 0.13 meV per atom in nine of ten, but about one magnetic run in fifty ended in another state."}, "notes": ["A learned potential took the relaxation's first steps, and DFT finished it. No distortion of lower symmetry was looked for, except any that an order of spins or orbitals brings, so the crystal may be unstable against one.", "The hull is built from a list of measured and predicted phases of these elements, in the same method. Most of those were relaxed by a learned potential and then loosely by DFT, which in a few left the potential's cell as it was.", "In our tests the cohesive energies of 22 transition metals missed by 0.4 eV per atom on average, and a compound carries its elements' errors in proportion.", "The states at the Fermi level are averaged over about 0.1 eV.", "The formation energy is relative to hcp Hf, fcc Ir, fcc Au and hcp Zn.", "Our list of phases has no other structure of this formula, so none was compared."], "values": {"formation_energy_eV_per_atom": -0.565, "energy_above_hull_meV_per_atom": 100, "cohesive_energy_eV_per_atom": 5.16, "band_gap_eV": 0.0, "states_at_fermi_level_per_eV_per_atom": 0.14, "unenhanced_sommerfeld_coefficient_mJ_per_K2_per_mol_of_atoms": 0.33, "density_g_per_cm3": 16.28, "volume_Å3_per_atom": 16.14, "magnetic_order": "none", "formation_energy_with_spin_orbit_eV_per_atom": -0.582, "band_gap_with_spin_orbit_eV": 0.0, "states_at_fermi_level_with_spin_orbit_per_eV_per_atom": null, "dimensions_of_bonding": 3, "is_polar": false, "nearest_neighbours_Å": {"Hf–Au": 2.82, "Hf–Ir": 2.82, "Ir–Zn": 2.82}, "neighbours": {"Hf": "4 Ir at 2.82 Å, 4 Au at 2.82 Å and 4 Zn at 2.88 Å [cuboctahedron]", "Ir": "4 Hf at 2.82 Å, 4 Zn at 2.82 Å and 4 Au at 2.88 Å [cuboctahedron]", "Au": "4 Hf at 2.82 Å, 4 Zn at 2.82 Å and 4 Ir at 2.88 Å [cuboctahedron]", "Zn": "4 Ir at 2.82 Å, 4 Au at 2.82 Å and 4 Hf at 2.88 Å [cuboctahedron]"}, "lowest_mixture_of_other_formulas": [{"formula": "HfIrZn", "space_group": "Cmcm", "share_of_atoms": 0.375, "formation_energy_eV_per_atom": -0.824, "structure_is_from": "OQMD"}, {"formula": "HfAu3", "space_group": "Pmmn", "share_of_atoms": 0.25, "formation_energy_eV_per_atom": -0.505, "structure_is_from": "the Materials Project"}, {"formula": "HfIr2Zn", "space_group": "Fm-3m", "share_of_atoms": 0.25, "formation_energy_eV_per_atom": -0.802, "structure_is_from": "the Materials Project"}, {"formula": "AuZn", "space_group": "P2_13", "share_of_atoms": 0.125, "formation_energy_eV_per_atom": -0.232, "structure_is_by_analogy": true}], "energy_above_that_mixture_meV_per_atom": 100}, "structure": {"cell": {"a": 4.069, "c": 7.802}, "sites": [["Hf", "2a", 0, 0, 0], ["Ir", "2c", 0, 0.5, 0.25], ["Au", "2d", 0, 0.5, 0.75], ["Zn", "2b", 0, 0, 0.5]], "relaxed_in": "r²SCAN", "before_relaxation": {"source": "a calculated one from the Alexandria database", "space_group": "I-4m2", "cell": {"a": 4.112, "c": 7.834}, "sites": [["Hf", "2a", 0, 0, 0], ["Ir", "2c", 0, 0.5, 0.25], ["Au", "2d", 0, 0.5, 0.75], ["Zn", "2b", 0, 0, 0.5]]}}, "notes_on_the_results": {"notes": ["The values with spin–orbit coupling rest on a further run, with no atom moved. All the others leave it out. In our tests on six compounds, our DFT code and VASP differed by 0.01 eV per atom on average in the coupling's effect on the formation energy. The states vary steeply with energy near the Fermi level, so their average can be far from the density at that level itself.", "The AuZn in the mixture lies 10 meV per atom below a measured form, which is in space group Pm-3m (COD 1510322).", "No lower state came from starting with parallel spins.", "It has no gap, as the valence and conduction bands overlap, by at least 0.58 eV.", "With spin–orbit coupling it has no gap, as the valence and conduction bands overlap by at least 0.27 eV. Without it there is none, as they overlap by at least 0.58 eV. The two overlaps come from different k-points, so a change in them needn't all be the coupling's."]}, "run_times": {"relaxation_and_ground_state": ["The learned potential PET-MAD, first guess at the structure, which DFT may not use (4 atoms): 13 s on 4 vCPUs (AMD EPYC).", "Our DFT code, r²SCAN single point, 4 runs (4 atoms): from 9 s (576 k-points, light settings) to 15 s (576 k-points, spin-polarised, light settings) on 4 vCPUs (Intel Xeon), summing to 49 s.", "Our DFT code, r²SCAN relaxation (4 atoms, 600 k-points, 4 steps): 16 s on 4 vCPUs (Intel Xeon).", "Our DFT code, r²SCAN relaxation (4 atoms, 3,456 k-points, 4 steps): 20 s on 16 vCPUs (Intel Xeon).", "Our DFT code, r²SCAN single point with band energies, 2 runs (4 atoms, 800 k-points): 13 s (bands at 24 k-points) and 16 s (bands at 301 k-points) on 4 vCPUs.", "Our DFT code, r²SCAN single point with band energies (4 atoms, 800 k-points, bands at 916 k-points): 20 s on 16 vCPUs (Intel Xeon).", "Our DFT code, r²SCAN single point with density of states (4 atoms, 2,000 k-points): 17 s on 4 vCPUs (AMD EPYC).", "Our DFT code, r²SCAN+SOC single point with density of states (4 atoms, 2,000 k-points): 16 s on 16 vCPUs (AMD EPYC).", "Our DFT code, r²SCAN+SOC single point with band energies (4 atoms, 2,000 k-points, bands at 9 k-points): 12 s on 16 vCPUs (AMD EPYC).", "Together these used 26 vCPU-minutes."]}}